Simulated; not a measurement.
{"formula": "Sr2HfVO6", "space_group": "C2/m", "property": "refractive index and optical absorption", "method": {"name": "r²SCAN+U by independent particles, moved to HSE06's gap, without excitons, local fields, phonons or spin–orbit coupling", "program": "dft", "known_error": "We have no test on magnets, and in our tests on 54 other crystals with direct gaps over 1.2 eV, it missed the refractive index measured below the gap by 3% on average."}, "notes": ["HSE06 can hold up moments and open a false gap in a compound that is really a metal, as many with one d electron or a mixed valence are.", "The onsets share the error of HSE06's gap. In our tests on seven magnetic oxides of Ti or V, HSE06's gap was 0.9 to 2.2 eV wider than the measured one.", "The remaining notes are on the crystal's structure and ground state.", "r²SCAN+U can choose the wrong magnetic order, or give one to a crystal that really has none.", "A U can give moments to a compound with one d electron that really has none, as it does the metal SrVO₃, and VO₂, whose ions really pair.", "With a U, an order of the d orbitals can distort a crystal far more than it really does."], "caution": "Some of these results are doubtful; see the notes after them.", "structure": {"cell": {"a": 7.81, "b": 8.077, "c": 5.577, "beta": 134.39}, "sites": [["Sr", "4g", 0, 0.2492, 0], ["Hf", "2c", 0, 0, 0.5], ["V", "2d", 0, 0.5, 0.5], ["O", "4h", 0, 0.2549, 0.5], ["O", "4i", 0.2183, 0, 0.0108], ["O", "4i", 0.3004, 0, 0.5739]], "relaxed_in": "r²SCAN+U (U = 1 eV on V)", "starting_structure": "a calculated one from the Materials Project"}, "values": {"refractive_index_at_long_wavelengths": 2.11, "electronic_permittivity": 4.44, "refractive_index_at_589_nm": 2.18, "refractive_index_at_589_nm_by_polarisation": {"nearly perpendicular to the ab plane": 2.13, "along b": 2.16, "at 6° from a": 2.25}, "birefringence_at_long_wavelengths": 0.087, "birefringence_at_589_nm": 0.113, "abbe_number": null, "onset_of_direct_absorption_at_1_per_μm_eV": 2.55, "onset_above_band_gap_eV": 0.14, "onset_of_direct_absorption_at_10_per_μm_eV": 4.32, "direct_absorption_at_589_nm_per_μm": 0, "efficiency_of_an_ideal_solar_cell_0.5_μm_thick_by_direct_absorption_percent": 8.3}, "ground_state": {"method": "r²SCAN+U", "program": "dft", "energy_above_hull_meV_per_atom": 22, "magnetic_order": "antiferromagnetic"}, "notes_on_the_results": {"notes": ["Every transition is moved up by 1.46 eV, which makes the least direct gap 2.41 eV, as in HSE06. That is also its band gap.", "The transition across r²SCAN+U's least direct gap is forbidden or nearly so: its Kane energy 2|p|²/m is under 0.01 eV. No transition at that point up to 3.0 eV higher has a mean Kane energy of 1 eV.", "Some polarisation reaches 1 per μm at 2.51 eV, and each has done so by 3.70 eV. But they don't all reach it at once until 3.89 eV.", "Up to 9 eV, the mean ε₂, smoothed by 0.1 eV, has peaks of 0.24 at 2.7 eV, 3.8 at 5.0 eV, 2.8 at 5.7 eV and 6.2 at 8.4 eV.", "The mean index rises by 0.0820 from 656 to 486 nm, for an Abbe number of 14.4, which doesn't count, since the crystal absorbs at or near those wavelengths.", "Sunlight (AM1.5G) offers 7.4 mA/cm² above the band gap of 2.41 eV, of which a film 500 nm thick on a mirror, with no reflection at its front, absorbs 4.3. With only the radiative loss of a perfect absorber with that gap, a film's efficiency would be 8.3%. That is as uncertain as the absorption near the edge.", "The shift exceeds the gap that it corrects, so the strength of the absorption near the edge is uncertain. Where that absorption is strong, the index is uncertain too, even at long wavelengths. In a magnet one shift for all transitions is crude, and those within an ion's own shell, which colour many such crystals, are missing.", "The remaining notes are on the crystal's structure and ground state.", "The crystal's relaxation began in space group Fm-3m with 10 atoms in the primitive cell, and didn't keep that symmetry."]}, "run_times": {"this_property": ["HSE06 single point with band energies (20 atoms, 32 k-points, bands at 3 k-points, spin-polarised): 67 s on 16 vCPUs (AMD EPYC).", "r²SCAN+U single point with independent-particle optics (20 atoms, 192 k-points, 192 bands, k·p interpolation between the k-points, spin-polarised): 2.3 min on 16 vCPUs (AMD EPYC).", "r²SCAN+U single point with independent-particle optics (20 atoms, 192 k-points, 1 k-point for the optics, 66 empty bands, spin-polarised): 3.2 min on 16 vCPUs (Intel Xeon).", "Together these used 1.8 vCPU-hours."]}}